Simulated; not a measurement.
{"formula": "MgZr2Zn3", "space_group": "P4/mmm", "property": "relaxed structure and formation energy", "method": {"name": "r²SCAN", "program": "dft", "known_error": "On alloys and other crystals with few anions or none in our tests, it missed measured formation enthalpies by 0.05 eV per atom and volumes by 1.5% on average. Its competing phases and elements may have used any of our builds. Put on one zero, their energies agreed within 0.13 meV per atom in nine of ten, but about one magnetic run in fifty ended in another state."}, "notes": ["The hull is built from a list of measured and predicted phases of these elements, in the same method. Most of those were relaxed by a learned potential and then loosely by DFT, which in a few left the potential's cell as it was.", "In our tests the cohesive energies of 22 transition metals missed by 0.4 eV per atom on average, and a compound carries its elements' errors in proportion.", "The states at the Fermi level are averaged over about 0.1 eV.", "A label such as Zn1 counts that element's sites, in the structure's order.", "The formation energy is relative to hcp Mg, ω-Zr (lower in r²SCAN than its usual form) and hcp Zn.", "Our list of phases has no other structure of this formula, so none was compared."], "caution": "Some of these results are doubtful; see the notes after them.", "values": {"formation_energy_eV_per_atom": -0.235, "energy_above_hull_meV_per_atom": 60, "cohesive_energy_eV_per_atom": 3.15, "band_gap_eV": 0.0, "states_at_fermi_level_per_eV_per_atom": 0.58, "unenhanced_sommerfeld_coefficient_mJ_per_K2_per_mol_of_atoms": 1.37, "density_g_per_cm3": 6.21, "volume_Å3_per_atom": 17.96, "magnetic_order": "ferromagnetic", "kind_of_order_is_decided_in_this_method": false, "net_moment_μB_per_formula_unit": 0.83, "dimensions_of_bonding": 3, "is_polar": false, "nearest_neighbours_Å": {"Mg–Zn": 2.82, "Zr–Zn": 2.92}, "neighbours": {"Mg": "8 Zn at 2.82 Å and 4 Mg at 3.09 Å [cuboctahedron]", "Zr": "8 Zn at 2.92 Å and 4 Zr at 3.09 Å [cuboctahedron]", "Zn1": "8 Zr at 2.92 Å and 4 Zn at 3.09 Å [cuboctahedron]", "Zn2": "4 Mg at 2.82 Å, 4 Zr at 2.92 Å and 4 Zn at 3.09 Å"}, "shortest_distances_of_other_pairs_Å": {"Mg–Zr": 3.71}, "lowest_mixture_of_other_formulas": [{"formula": "ZrZn2", "space_group": "Fd-3m", "share_of_atoms": 0.5, "formation_energy_eV_per_atom": -0.374, "structure_is_from": "the Materials Project"}, {"formula": "ZrZn", "space_group": "Pm-3m", "share_of_atoms": 0.333, "formation_energy_eV_per_atom": -0.322, "structure_is_from": "the Materials Project"}, {"formula": "Mg", "share_of_atoms": 0.167}], "energy_above_that_mixture_meV_per_atom": 60}, "structure": {"cell": {"a": 3.091, "c": 11.278}, "sites": [["Mg", "1a", 0, 0, 0], ["Zr", "2g", 0, 0, 0.3288], ["Zn", "1d", 0.5, 0.5, 0.5], ["Zn", "2h", 0.5, 0.5, 0.1576]], "relaxed_in": "r²SCAN", "before_relaxation": {"source": "a calculated one from the Alexandria database", "space_group": "P4/mmm", "cell": {"a": 3.096, "c": 11.459}, "sites": [["Mg", "1a", 0, 0, 0], ["Zr", "2g", 0, 0, 0.3297], ["Zn", "1d", 0.5, 0.5, 0.5], ["Zn", "2h", 0.5, 0.5, 0.159]]}}, "notes_on_the_results": {"notes": ["DFT reaches this structure both by itself and after a learned potential has taken the relaxation's first steps. No distortion of lower symmetry was looked for, except any that an order of spins or orbitals brings, so the crystal may be unstable against one.", "The magnetic order is undecided, since the lowest states are too close to rank with confidence. DFT often gives a metal weak moments that the real one lacks, so this one's may not be real."]}, "run_times": {"relaxation_and_ground_state": ["The learned potential PET-MAD, first guess at the structure, which DFT may not use (6 atoms): 14 s on 4 vCPUs (AMD EPYC).", "r²SCAN single point, 18 runs: from 6 s (6 atoms, 100 k-points, spin-polarised) to 32 s (6 atoms, 768 k-points, spin-polarised) on 4 vCPUs (AMD EPYC), summing to 4.5 min.", "r²SCAN relaxation, 4 runs (6 atoms): from 9 s (768 k-points, 4 steps) to 18 s (384 k-points, spin-polarised, 8 steps) on 16 vCPUs (AMD EPYC), summing to 50 s.", "r²SCAN relaxation (6 atoms, 144 k-points, 4 steps): 11 s on 4 vCPUs (AMD EPYC).", "r²SCAN single point with band energies (6 atoms, 768 k-points, bands at 196 k-points, spin-polarised): 17 s on 16 vCPUs (AMD EPYC).", "Together these used 37 vCPU-minutes."]}}